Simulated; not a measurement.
{"formula": "CsLa2CuSe4", "space_group": "Cmcm", "property": "lattice thermal conductivity", "of": {"temperature_K": 300}, "method": {"name": "the phonons' Boltzmann equation with three-phonon, four-phonon and isotope scattering, and wave-like tunnelling between branches, on forces from r²SCAN+rVV10", "program": "The DFT code, phono3py 4.13 and FourPhonon 1.3, with our own scripts for the force constants", "known_error": "In our test of r²SCAN near 300 K on 44 crystals that are bonded in three dimensions, it lay typically 13% above single crystals' measured values and 50% above polycrystals', and one in ten was off by a factor of 2."}, "notes": ["The conductivity is a mean over directions, for the perfect lattice as it is at 0 K, whether or not that survives to this temperature.", "The force constants were fitted to the forces in 86 randomly displaced supercells, with Born charges found by perturbation theory with r²SCAN.", "The strongest bonds set the cubic forces' share, which says little of a loosely held atom.", "The carriers' medians are weighted by the heat that each mode carries, and that of the free path needn't be the product of the other two. These medians follow whichever modes still carry the heat, so more scattering can raise them.", "Branches are counted from the lowest at each wavevector.", "The phonons' mesh has 750 wavevectors, and a listed mode's share of the heat is that of all its equivalent wavevectors together. The modes nearest Γ also stand for the longer waves that the mesh misses, so their shares, and those of the lowest frequencies, depend on the mesh.", "Tunnelling between branches is in the conductivity, and is left out of the shares of the heat and of the medians.", "An element's sites are numbered in the order in which the structure lists them.", "Wavevectors q are in the reciprocal axes of the conventional cell.", "The remaining notes are on the crystal's structure and ground state.", "r²SCAN+rVV10 puts Cu's and Ag's filled d levels too high, so such a compound's gap is typically 0.6 to 1.1 eV too narrow, and can close."], "structure": {"cell": {"a": 4.308, "b": 15.065, "c": 14.751}, "sites": [["Cs", "4c", 0, 0.104, 0.25], ["La", "8f", 0, 0.3652, 0.0601], ["Cu", "4c", 0, 0.834, 0.25], ["Se", "4a", 0, 0, 0], ["Se", "4c", 0, 0.4201, 0.25], ["Se", "8f", 0, 0.2599, 0.6133]], "relaxed_in": "r²SCAN+rVV10", "starting_structure": "a measured one from the Crystallography Open Database"}, "values": {"conductivity_W_per_m_K": 1.9, "conductivity_by_axis_W_per_m_K": {"a": 2.6, "b": 1.5, "c": 1.7}, "isotopically_pure_conductivity_W_per_m_K": 2.0, "conductivity_in_100_nm_grains_W_per_m_K": 1.4, "conductivity_by_axis_within_one_100_nm_grain_W_per_m_K": {"a": 1.9, "b": 1.0, "c": 1.2}, "frequency_below_which_heat_is_carried_in_100_nm_grains_cm-1": {"50%": 41, "90%": 100}, "percent_of_heat_by_the_lowest_three_branches_in_100_nm_grains": 55, "lattice_thermal_diffusivity_mm2_per_s": 1.4, "isochoric_heat_capacity_MJ_per_m3_K": 1.35, "heat_carriers": {"median_free_path_nm": 31, "median_speed_km_per_s": 1.8, "median_lifetime_ps": 16, "percent_of_heat_capacity_that_carries_half_the_heat": 1.1}, "frequency_below_which_heat_is_carried_cm-1": {"50%": 35, "90%": 86}, "percent_of_heat_by_frequency_cm-1": {"0 to 20": 24, "20 to 40": 36, "40 to 60": 22, "60 to 80": 7, "80 to 100": 4, "100 to 120": 3, "over 120": 4}, "percent_of_heat_by_branch": {"1": 24, "2": 21, "3": 20, "4": 6, "5": 6, "6": 2, "7 to 48": 21}, "modes_that_carry_the_most_heat": [{"branch": 3, "at": "q = (0, 1/5, 0)", "equivalent_wavevectors": 2, "frequency_cm-1": 15, "speed_km_per_s": 3.5, "lifetime_ps": 100, "percent_of_heat": 2.7}, {"branch": 3, "at": "q = (1/15, 0, 0)", "equivalent_wavevectors": 2, "frequency_cm-1": 20, "speed_km_per_s": 3.8, "lifetime_ps": 61, "percent_of_heat": 2.3}, {"branch": 3, "at": "q = (0, 0, 1/5)", "equivalent_wavevectors": 2, "frequency_cm-1": 17, "speed_km_per_s": 3.5, "lifetime_ps": 74, "percent_of_heat": 2.1}, {"branch": 3, "at": "q = (0, 1/5, 1/5)", "equivalent_wavevectors": 4, "frequency_cm-1": 23, "speed_km_per_s": 3.3, "lifetime_ps": 42, "percent_of_heat": 1.8}, {"branch": 1, "at": "q = (0, 1/5, 1/5)", "equivalent_wavevectors": 4, "frequency_cm-1": 11, "speed_km_per_s": 1.8, "lifetime_ps": 140, "percent_of_heat": 1.7}, {"branch": 3, "at": "q = (1/15, 0, 1/5)", "equivalent_wavevectors": 4, "frequency_cm-1": 25, "speed_km_per_s": 3.5, "lifetime_ps": 32, "percent_of_heat": 1.6}, {"branch": 2, "at": "q = (1/15, 1/5, 0)", "equivalent_wavevectors": 4, "frequency_cm-1": 13, "speed_km_per_s": 1.9, "lifetime_ps": 110, "percent_of_heat": 1.6}, {"branch": 1, "at": "q = (1/15, 1/5, 1/5)", "equivalent_wavevectors": 8, "frequency_cm-1": 15, "speed_km_per_s": 1.9, "lifetime_ps": 56, "percent_of_heat": 1.5}], "heat_capacity_weighted_anharmonic_linewidth_percent_of_frequency": 2.4, "cubic_forces_at_classical_thermal_displacements_percent_of_harmonic": 22, "four_phonon_percent_of_heat_carrying_phonons_scattering": 11, "tunnelling_percent_of_conductivity": 8}, "ground_state": {"method": "r²SCAN+rVV10", "program": "dft", "energy_above_hull_meV_per_atom": 0, "magnetic_order": "none"}, "notes_on_the_results": {"notes": ["The conductivity would be 15% higher without four-phonon scattering, and unchanged in the relaxation-time approximation.", "Our own correction for the longest sound waves, which phono3py's mesh samples poorly, gives 10% of the conductivity.", "The grains' walls are taken to scatter every phonon. The conductivity in grains includes 0.15 W/(m K) of tunnelling, which was calculated again with the walls' scattering added to the modes' widths. The values by axis within one grain include tunnelling.", "Tunnelling isn't calculated again for the mean values without four-phonon scattering and with one isotope of each element, but is held at 0.15 W/(m K).", "By the fitted force constants, the lowest optical mode at Γ is 34 cm⁻¹, with 43% of its kinetic energy on Se (21% on Se3 and 20% on Se1), 43% on La and 13% on Cs; and the lowest mode of the waves that double the cell, at q = (0, 0, 1/2), is 20 cm⁻¹, moving the atoms mostly along b, with 41% of its kinetic energy on Se (20% on Se3 and 11% on Se1), 37% on La and 14% on Cs. Under 40 cm⁻¹ the fit can be off by tens of cm⁻¹, and can hide a weak instability. A mode can be low because its atoms are heavy, so these shares needn't show which atom is held most loosely.", "A separate calculation of its harmonic spectrum, by frozen waves, found no imaginary mode at its own wavevectors."]}, "run_times": {"this_property": ["Drawing of randomly displaced supercells: 2 s on 4 vCPUs (AMD EPYC).", "r²SCAN+rVV10 single point, 90 runs: from 13 s (64 atoms, 2 k-points) to 2.1 min (80 atoms, 12 k-points) on 16 vCPUs (AMD EPYC), summing to 48 min.", "r²SCAN DFPT permittivity and Born charges with their ground state (16 atoms, 80 k-points, further k-points of its own for the field's response): 71 s on 16 vCPUs (AMD EPYC).", "phono3py and FourPhonon, phonon Boltzmann transport with three-phonon scattering and randomly sampled four-phonon processes, after a fit of force constants to given forces (16 atoms, 750 three-phonon q-points): 8.9 min on 16 vCPUs (AMD EPYC).", "Together these used 15 vCPU-hours."]}}